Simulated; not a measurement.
{"formula": "LaCeAg2O2Se2", "space_group": "P4mm", "property": "relaxed structure and formation energy", "method": {"name": "r²SCAN", "program": "dft", "known_error": "On compounds other than oxides and halides in our tests, it missed measured formation enthalpies by 0.06 eV per atom and volumes by 1.6% on average. Its competing phases and elements may have used any of our builds. Put on one zero, their energies agreed within 0.13 meV per atom in nine of ten, but about one magnetic run in fifty ended in another state."}, "notes": ["A learned potential took the relaxation's first steps, and DFT finished it. No distortion of lower symmetry was looked for, except any that an order of spins or orbitals brings, so the crystal may be unstable against one.", "The hull is built from a list of measured and predicted phases of these elements, in the same method. Most of those were relaxed by a learned potential and then loosely by DFT, which in a few left the potential's cell as it was.", "In our tests the cohesive energies of 22 transition metals missed by 0.4 eV per atom on average, and a compound carries its elements' errors in proportion.", "A label such as Se1 counts that element's sites, in the structure's order.", "Our list of phases has no other structure of this formula, so none was compared.", "r²SCAN leaves the 4f electron of trivalent Ce at the Fermi level, which can make an insulator a metal. A partly filled 4f shell has several states in r²SCAN, and a calculation can end in one that is up to 0.1 eV per atom above the lowest.", "Its gap is called direct or indirect in the zone of the magnetic cell, which is twice as large as the crystal's primitive cell and folds its bands.", "Beside the open 4f shell of trivalent Ce, Eu or Yb, the gap in r²SCAN usually opens at the 4f levels, and was 4 to 8 times too narrow in our tests on five oxides.", "r²SCAN can choose the wrong magnetic order, or give one to a crystal that really has none.", "The moment on Ce is the spin alone, without the orbital moment, which opposes the spin and is usually larger."], "caution": "Some of these results are doubtful; see the notes after them.", "structure": {"cell": {"a": 4.111, "c": 9.4}, "sites": [["Ag", "2c", 0.5, 0, 0], ["La", "1a", 0, 0, 0.3736], ["Ce", "1b", 0.5, 0.5, 0.6286], ["O", "2c", 0.5, 0, 0.5035], ["Se", "1a", 0, 0, 0.8029], ["Se", "1b", 0.5, 0.5, 0.199]], "relaxed_in": "r²SCAN", "before_relaxation": {"source": "a calculated one from the Open Quantum Materials Database", "space_group": "P4mm", "cell": {"a": 4.129, "c": 9.336}, "sites": [["Ag", "2c", 0.5, 0, 0], ["La", "1a", 0, 0, 0.3708], ["Ce", "1b", 0.5, 0.5, 0.6298], ["O", "2c", 0.5, 0, 0.4986], ["Se", "1a", 0, 0, 0.7997], ["Se", "1b", 0.5, 0.5, 0.1974]]}}, "values": {"formation_energy_eV_per_atom": -2.19, "energy_above_hull_meV_per_atom": 15, "cohesive_energy_eV_per_atom": 5.24, "band_gap_eV": 0.18, "gap_is_direct": true, "least_direct_gap_eV": 0.18, "density_g_per_cm3": 7.16, "volume_Å3_per_atom": 19.86, "magnetic_order": "antiferromagnetic", "kind_of_order_is_decided_in_this_method": false, "net_moment_μB_per_formula_unit": 0.0, "dimensions_of_bonding": 3, "is_polar": true, "nearest_neighbours_Å": {"Ce–O": 2.37, "La–O": 2.39, "Ag–Se": 2.77}, "neighbours": {"Ag": "4 Se (2 at 2.77 and 2 at 2.78 Å) and 4 Ag at 2.91 Å [AgSe₄ tetrahedron, angles 95 to 117°]", "La": "4 O at 2.39 Å and 4 Se at 3.34 Å [1 more Se at 4.04 Å]", "Ce": "4 O at 2.37 Å and 4 Se at 3.34 Å [1 more Se at 4.04 Å]", "O": "2 Ce at 2.37 Å and 2 La at 2.39 Å", "Se1": "4 Ag at 2.77 Å and 4 Ce at 3.34 Å", "Se2": "4 Ag at 2.78 Å and 4 La at 3.34 Å"}, "shortest_distances_of_other_pairs_Å": {"La–Ce": 3.77}, "lowest_mixture_of_other_formulas": [{"formula": "LaAgOSe", "space_group": "P4/nmm", "share_of_atoms": 0.5, "formation_energy_eV_per_atom": -2.221, "structure_is_from": "OQMD"}, {"formula": "Ce2AgO2Se2", "space_group": "P-4m2", "share_of_atoms": 0.438, "formation_energy_eV_per_atom": -2.501, "structure_is_by_analogy": true}, {"formula": "Ag", "share_of_atoms": 0.062}], "energy_above_that_mixture_meV_per_atom": 15}, "notes_on_the_results": {"notes": ["Through its 4 Se, Ag shares edges with 4 Ag, 2 La and 2 Ce, and corners with 4 Ag (Ag–Se–Ag 95 to 96°), 4 La and 4 Ce. Through its 4 O and 4 Se, La shares faces with 4 La, edges with 4 Ag and 4 Ce, and corners with 8 Ag and 4 La. Through its 4 O and 4 Se, Ce shares faces with 4 Ce, edges with 4 Ag and 4 La, and corners with 8 Ag and 4 Ce.", "The formation energy is relative to fcc Ag, double hcp La, fcc Ce, O₂ molecules and trigonal Se.", "The magnetic order is undecided, since the states that were compared may fill their orbitals differently."]}, "run_times": {"relaxation_and_ground_state": ["The learned potential PET-MAD, first guess at the structure, which DFT may not use (8 atoms): 17 s on 4 vCPUs (AMD EPYC).", "r²SCAN single point, 14 runs (spin-polarised): from 52 s (8 atoms, 72 k-points, light settings) to 4.3 min (8 atoms, 576 k-points) on 4 vCPUs (Intel Xeon), summing to 22 min.", "r²SCAN single point, 4 runs (16 atoms, spin-polarised): from 38 s (108 k-points, light settings) to 1.9 min (128 k-points, light settings) on 16 vCPUs (Intel Xeon), summing to 4.7 min.", "r²SCAN relaxation, 3 runs (spin-polarised): from 1.9 min (16 atoms, 64 k-points, 5 steps) to 4.3 min (8 atoms, 576 k-points, 7 steps) on 16 vCPUs (Intel Xeon), summing to 8.7 min.", "r²SCAN single point (8 atoms, 196 k-points, light settings): 16 s on 4 vCPUs (Intel Xeon).", "r²SCAN single point with band energies, 2 runs (16 atoms, 120 k-points, spin-polarised): 25 s (bands at 8 k-points) and 2.7 min (bands at 91 k-points) on 16 vCPUs.", "Together these used 5.9 vCPU-hours."]}}